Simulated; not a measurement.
{"subject": "InGaZnO₄ with Ca on 25% of the Zn sites (3.1×10²¹ cm⁻³)", "series": ["Dopants on 25% of the Zn sites of InGaZnO₄ (3.1×10²¹ cm⁻³)", "Ca on Zn in InGaZnO₄"], "host": {"name": "InGaZnO₄", "space_group": "R3m", "conventional_vectors_ang": {"a": [-1.655, 2.867, 0.0], "b": [3.311, 0.0, 0.0], "c": [0.0, 0.0, -25.765]}, "about": "Its lattice was relaxed beforehand in our DFT code, with r²SCAN. It's a crystal with its Ga and Zn in separate layers. Real IGZO has those mixed, and in transistors is mostly amorphous.", "conduction_edge_at": "Γ", "valence_edge_at": "0.33 of the way from Γ to Z"}, "cell": {"about": "One neutral dopant in a periodic cell with the undoped lattice, so the dopants form an ordered array, all of them substitutional, with no pairs, clusters or compensating defects. It doesn't show whether so much can be dissolved, or how much of it would be active in a real sample. In particular, one neutral dopant can't form a negative DX centre by taking another's electron.", "formula": "Zn3In4Ga4O16Ca", "nearest_dopants_apart_ang": 6.6, "vectors_ang": [[-3.311, 5.734, 0.0], [6.621, 0.0, 0.0], [0.0, -3.823, -8.588]]}, "structure": {"method": "r²SCAN in VASP 6.6.1 (our patched build), on a k-mesh of 4×4×4, shifted off Γ, with our own optimiser. PBEsol first relaxed 6 starts with no symmetry in a cell of 63 atoms: the dopant on its site, with its neighbours moved out or in, with a bond broken in either of two ways, and shaken. r²SCAN then relaxed the lowest few there, each with the symmetry that it nearly had, and the best once more with no symmetry and a bond stretched. The lowest, and up to three others that might be lower at this concentration, were then relaxed in this cell. A form with less symmetry is taken only if it's lower by about 0.03 eV. In r²SCAN, a dopant whose valence differs from the replaced atom's began with a moment, and unless one is given lost it, or was lower without it. A hybrid's own relaxation, which wasn't run, might trap a carrier that this leaves free.", "site": "Zn site, beside 4 O", "point_group": "3m", "keeps_the_site's_symmetry": true, "dopant's_move_ang": 0.0, "bonds_ang": ["O 2.161", "O 2.169", "O 2.169", "O 2.169"], "the_replaced_atom's_bonds_ang": ["O 1.969", "O 1.993", "O 1.993", "O 1.993"], "atoms_near_the_dopant_ang": ["Ca 0.000 0.000 0.000", "O 0.000 0.000 -2.161", "O 1.797 -1.037 0.632", "O -1.797 -1.037 0.632", "O 0.000 2.075 0.632", "O 0.000 0.000 2.418", "Ga 1.669 -0.963 2.553", "Ga -1.669 -0.963 2.553", "Ga 0.000 1.927 2.553"]}, "lattice_strain": {"method": "r²SCAN in VASP 6.6.1 (our patched build): the doped cell's stress, less the undoped cell's and corrected for the plane waves' cutoff and the forces left on its atoms, over the host's stiffness. This is the strain that would free the cell, to first order, averaged over the dopant's orientations. It includes the free carriers' own effect. The bands below are at the undoped lattice, and the gap's further change is the undoped host's under this strain, in r²SCAN.", "known_error": "Against measured lattices, for 17 dopants in Si, Ge, diamond, GaAs, GaSb and two oxides, the median error in the strain over the dopants' density was 0.25 Å³, or 9%, with every sign right, which passed our check. In those oxides, Nb's in SrTiO₃ was 1% too large, and Sn's in In₂O₃ 37% too small. It has no layered host.", "mean_linear_strain_percent": 0.924, "by_axis_percent": {"across c": 0.685, "along c": 1.404}, "linear_strain_over_the_dopants'_density_ang3": 3.01, "gap's_further_change_eV": -0.119}, "bands": {"method": "Each method is a self-consistent run in VASP 6.6.1 (our patched build) on the structure above, with a Gaussian smearing of 0.08 eV and no spin–orbit coupling. Our own script unfolds its orbitals by projecting them on the host's Bloch states. A doped cell's band edge is where most of the weight of the host's edge state has gone, so the dopant's own states may lie in the gap beyond it. Where the dopant splits degenerate states, an edge or valley is the mean of those that fold onto one k-point of the cell. Changes are from the same cell with no dopant, and an edge's own shift is against the mean potential at the cores of the host's atoms beyond the dopant's neighbours. A share on an atom is that of the weight within all the atoms' spheres. Carriers count as free where over half of their orbital (or 35%, if that gives a whole number of them) lies on the host's few states nearest the edge, or nearly all on its nearest dozen, and the edge itself holds some. Two filled orbitals that share one such state evenly count as one. The plane waves reach 430 eV, with the PAW files Ca_sv, Ga_d_GW, In_d_GW, O_GW and Zn_GW. The array folds host states near the conduction edge onto each other, and the dopant's self-consistent potential mixes them. The scattering potential is the root-mean-square matrix element between those that first become nearly level, about 2.69 eV from the edge and 1.12 Å⁻¹ apart, times the cell's volume. Where a second band is nearly level at the same wavevector, the mean includes the element with it too, which may be zero by symmetry. In the Born approximation the rate of scattering between them goes as its square. It isn't a mobility, and says nothing of scattering between other states. It's left out where the dopant mixes them strongly with further levels.", "known_error": "For 11 isovalent dopants in tetrahedral hosts and In₂O₃, HSE06's change of gap, with the lattice free, always had the measured sign, and a median error of 0.02 eV, or 18% (15 to 34% in the meta-GGAs). It missed our check on the differences between one host's dopants. In our tests on F in ZnO and Al in Si, a cutoff of 620 eV with finer grids moved the meta-GGAs' change of gap, Fermi level and mass by at most 1%. For Al in 54 atoms of Si, a finer k-mesh moved HSE06's by 3%, 1% and under 1%. The array's shape matters. For 147 dopants in two shapes of cell, scaled to one concentration, r²SCAN's change of gap differed by a median of 0.012 eV (28% of it), and for one in ten by over 0.04 eV, or more than its own size. ", "HSE06, a screened hybrid": {"k_mesh": "3×3×3, through Γ", "spin": "It was run without spin.", "outcome": "It gives no free carriers.", "undoped_gap_eV": 2.996, "gap_change_eV": 0.38, "conduction_edge": {"shift_eV": 0.147, "weight_kept_percent": 94, "on_the_dopant_percent": 0.8}, "valence_edge": {"shift_eV": -0.233, "weight_kept_percent": 69, "on_the_dopant_percent": 1.3, "split_between": [{"shift_eV": -0.487, "weight_percent": 12}, {"shift_eV": -0.233, "weight_percent": 68}]}, "gap_between_the_cell's_filled_and_empty_bands_at_the_k_points_run_eV": 3.373, "conduction_band_at_the_level_that_one_electron_for_each_dopant_would_reach": {"slope_over_the_undoped_band's": 1.0, "at_each_pair_of_k_points": [1.0, 1.0], "with_only_the_seven_nearest_put_down_to_the_array": 0.99, "with_the_array's_own_slowing": 0.98, "weight_kept_percent": 94, "on_the_dopant_percent": 0.6, "mostly_in_its_shell": "s", "on_the_replaced_atom_when_undoped_percent": 2.0}, "scattering_potential_for_electrons_eV_ang3": 28.0}, "r²SCAN, a meta-GGA": {"k_mesh": "6×6×6, shifted off Γ", "spin": "It was run without spin.", "outcome": "It gives no free carriers.", "undoped_gap_eV": 1.748, "gap_change_eV": 0.41, "conduction_edge": {"shift_eV": 0.159, "weight_kept_percent": 93, "on_the_dopant_percent": 0.8}, "valence_edge": {"shift_eV": -0.251, "weight_kept_percent": 77, "on_the_dopant_percent": 1.8}, "gap_between_the_cell's_filled_and_empty_bands_at_the_k_points_run_eV": 2.157, "conduction_band_at_the_level_that_one_electron_for_each_dopant_would_reach": {"slope_over_the_undoped_band's": 1.0, "at_each_pair_of_k_points": [1.0, 1.0], "with_only_the_seven_nearest_put_down_to_the_array": 0.99, "with_the_array's_own_slowing": 0.98, "weight_kept_percent": 94, "on_the_dopant_percent": 0.6, "mostly_in_its_shell": "s", "on_the_replaced_atom_when_undoped_percent": 1.9}, "scattering_potential_for_electrons_eV_ang3": 29.0}, "TASK, a meta-GGA made for band gaps": {"k_mesh": "6×6×6, shifted off Γ", "spin": "It was run without spin.", "outcome": "It gives no free carriers.", "undoped_gap_eV": 2.669, "gap_change_eV": 0.436, "conduction_edge": {"shift_eV": 0.172, "weight_kept_percent": 93, "on_the_dopant_percent": 0.6}, "valence_edge": {"shift_eV": -0.263, "weight_kept_percent": 79, "on_the_dopant_percent": 1.8}, "gap_between_the_cell's_filled_and_empty_bands_at_the_k_points_run_eV": 3.103, "conduction_band_at_the_level_that_one_electron_for_each_dopant_would_reach": {"slope_over_the_undoped_band's": 1.0, "at_each_pair_of_k_points": [1.01, 1.0], "with_only_the_seven_nearest_put_down_to_the_array": 0.99, "with_the_array's_own_slowing": 0.98, "weight_kept_percent": 94, "on_the_dopant_percent": 0.4, "on_the_replaced_atom_when_undoped_percent": 1.9}, "scattering_potential_for_electrons_eV_ang3": 33.0}, "LAK, a meta-GGA made for gaps and bonding": {"k_mesh": "6×6×6, shifted off Γ", "spin": "It was run without spin.", "outcome": "It gives no free carriers.", "undoped_gap_eV": 1.981, "gap_change_eV": 0.404, "conduction_edge": {"shift_eV": 0.15, "weight_kept_percent": 93, "on_the_dopant_percent": 0.9}, "valence_edge": {"shift_eV": -0.254, "weight_kept_percent": 78, "on_the_dopant_percent": 1.8}, "gap_between_the_cell's_filled_and_empty_bands_at_the_k_points_run_eV": 2.384, "conduction_band_at_the_level_that_one_electron_for_each_dopant_would_reach": {"slope_over_the_undoped_band's": 1.0, "at_each_pair_of_k_points": [1.0, 1.0], "with_only_the_seven_nearest_put_down_to_the_array": 0.99, "with_the_array's_own_slowing": 0.98, "weight_kept_percent": 94, "on_the_dopant_percent": 0.7, "mostly_in_its_shell": "s", "on_the_replaced_atom_when_undoped_percent": 2.0}, "scattering_potential_for_electrons_eV_ang3": 29.0}, "agreement": "The methods agree on the number of free carriers. At the undoped lattice the gap widens in HSE06, r²SCAN, TASK and LAK."}, "run_times": ["PBEsol relaxation of a doped cell in VASP, 6 runs (63 atoms): 197 to 570 s each on 8 vCPUs (AMD EPYC, Intel Xeon).", "r²SCAN relaxation of a doped cell in VASP, 2 runs (63 atoms): 2,596 to 3,138 s each on 32 vCPUs (AMD EPYC, Intel Xeon).", "r²SCAN relaxation of a doped cell in VASP (28 atoms): 1,318 s on 8 vCPUs (Intel Xeon).", "r²SCAN stress of the doped cell in VASP (28 atoms): 716 s on 16 vCPUs (AMD EPYC).", "r²SCAN stress of the undoped cell in VASP (28 atoms): 1,023 s on 16 vCPUs (AMD EPYC).", "r²SCAN bands of the doped cell in VASP (28 atoms): 509 s on 16 vCPUs (Intel Xeon).", "r²SCAN bands of the undoped cell in VASP (28 atoms): 681 s on 16 vCPUs (AMD EPYC).", "TASK bands of the doped cell in VASP (28 atoms): 588 s on 16 vCPUs (Intel Xeon).", "TASK bands of the undoped cell in VASP (28 atoms): 800 s on 16 vCPUs (Intel Xeon).", "LAK bands of the doped cell in VASP (28 atoms): 457 s on 16 vCPUs (Intel Xeon).", "LAK bands of the undoped cell in VASP (28 atoms): 643 s on 16 vCPUs (AMD EPYC).", "HSE06 bands of the doped cell in VASP (28 atoms): 2,419 s on 32 vCPUs (AMD EPYC).", "HSE06 bands of the undoped cell in VASP (28 atoms): 2,366 s on 32 vCPUs (AMD EPYC)."]}